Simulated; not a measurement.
{"formula": "V3S5", "space_group": "P1", "property": "altermagnetism and spin splitting", "method": {"name": "r²SCAN", "program": "dft", "known_error": "Its classing of a given order agreed with a second analysis for all 137 antiferromagnets in our tests, so it is as sure as the calculated order and structure."}, "notes": ["In the calculated order, spins are opposed in all of the V4–V5 pairs at 3.16 Å and in all of the V4–V6 pairs at 3.18 Å. An element's sites are numbered as they come in the structure. The real crystal's pattern can be another.", "The remaining notes are on the crystal's structure and ground state.", "r²SCAN can choose the wrong magnetic order, or give one to a crystal that really has none."], "caution": "The crystal's structure or ground state is in some doubt; see the notes after the results.", "structure": {"cell": {"a": 5.58, "b": 7.112, "c": 7.832, "alpha": 110.81, "beta": 97.18, "gamma": 104.92}, "sites": [["V", "1a", 0, 0, 0], ["V", "1a", 0.0706, 0.2906, 0.8008], ["V", "1a", 0.1991, 0.3955, 0.3934], ["V", "1a", 0.4132, 0.8018, 0.7985], ["V", "1a", 0.6074, 0.1938, 0.1935], ["V", "1a", 0.7991, 0.598, 0.5958], ["S", "1a", 0.0444, 0.652, 0.8916], ["S", "1a", 0.1024, 0.9419, 0.7042], ["S", "1a", 0.2411, 0.0559, 0.2921], ["S", "1a", 0.3028, 0.3406, 0.1008], ["S", "1a", 0.4331, 0.4503, 0.6922], ["S", "1a", 0.4956, 0.7368, 0.498], ["S", "1a", 0.6396, 0.852, 0.0927], ["S", "1a", 0.7032, 0.1453, 0.8995], ["S", "1a", 0.8427, 0.2525, 0.4946], ["S", "1a", 0.9007, 0.5401, 0.3025]], "relaxed_in": "r²SCAN", "starting_structure": "a guess, made by putting other elements into another crystal's structure, and relaxing or resizing it with learned potentials"}, "values": {"is_altermagnet": false, "largest_spin_moment_within_a_sphere_μB": 1.86}, "ground_state": {"method": "r²SCAN", "program": "dft", "energy_above_hull_meV_per_atom": 55, "magnetic_order": "antiferromagnetic"}, "notes_on_the_results": {"notes": ["It isn't an altermagnet, since a translation takes one spin's atoms to the other's, which makes the two spins' bands the same at every k-point. None of the orders that were searched is one.", "The remaining notes are on the crystal's structure and ground state.", "Another structure of this formula, one from the Materials Project in space group P-1, lies 30 meV per atom below the crystal.", "Calculated moments can open a gap as narrow as this crystal's in one that is really a metal, as r²SCAN's do in TaSe₂, though a real gap may also be wider."]}}